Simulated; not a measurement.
{"material": "amorphous Hf₇₅Si₂₅ oxynitride with 45% N", "family": "amorphous high-κ oxides", "design": {"base": "Hf", "second": "Si", "second_percent": 25, "third": null, "third_percent": 0, "fourth": null, "fourth_percent": 0, "nitrogen": 45}, "nominal_atomic_percent": {"Hf": 28.49, "N": 27.91, "O": 34.11, "Si": 9.5}, "method": "One cell of this glass, which learned potentials quenched from the melt and DFT then relaxed. One cell's values scatter about the glass's. Springs kept the hot anions from pairing. So fast a quench leaves more disorder than a real glass has, and the composition may really crystallise or unmix. VASP then calculated the cells in r²SCAN+rVV10 at one k-point, without spin. A cell counts as relaxed if no force is over 0.15 eV/Å. A learned potential proposes how the ions follow a strain or a field, and directions in which it slides are pinned. That can leave one cell's modulus a fifth too high. The moduli are Voigt's averages, an upper bound. Neighbours are counted within 1.32 times the cation's usual distance to its three nearest anions, and their means are over the cations. The mean bond length averages each kind of bond's median. The formation energy is from the elements' crystals and molecules, whose runs had their own cutoff and k-meshes, with no correction. The electrons' responses are plain r²SCAN's. The spectrum is of independent electrons on a finer mesh, with the empty bands raised by HSE06's shift. Tauc's line is fitted where α is 30,000 to 200,000 per cm, and no gap is given where it ends well below the cells' lowest transitions. The index is at 633 nm, from ε∞ in a finite field, with that spectrum's dispersion.", "check_against_measurements": {"summary": "Against measurements on dense films and bulk glasses of oxides and oxynitrides, this method's mean error, and its root-mean-square error in a change, were: density 1% low and 5% (45 cases); Young's modulus 18% low and 21% (29 cases); index 1% high and 3% (34 cases); dielectric constant κ 3% low and 37% (76 cases); Tauc gap 13% low and 23% (31 cases, and 1 with no value). Over amorphous materials of all sorts, they were 1% high and 2% for 50 bond lengths, and 1% high and 13% for 53 coordination numbers. No formation energy or thermal conductivity was compared.", "properties": {"density": {"bar": "met", "least_change_taken_as_resolved": "12%"}, "Young's modulus": {"bar": "missed, with an error in a change of 21% (23% among films), against a bar of 11% and 64% for predicting no change", "least_change_taken_as_resolved": "26%"}, "refractive index": {"bar": "missed, with an error in a change of 4.1% among films, against a bar of 3.5% and 19% for predicting no change", "least_change_taken_as_resolved": "7%"}, "dielectric constant κ": {"bar": "missed, with an error in a change of 37% (45% among films), against a bar of 15% and 90% for predicting no change", "least_change_taken_as_resolved": "57%"}, "Tauc gap": {"bar": "missed, with an error in a change of 23%, against a bar of 9% and 39% for predicting no change", "least_change_taken_as_resolved": "26%"}, "mean bond length": {"bar": "missed, with an error in a change of 2.7% among films, against a bar of 2% and 22% for predicting no change", "least_change_taken_as_resolved": "4%"}, "mean coordination number": {"bar": "missed, with an error in a change of 13% (15% among films), against a bar of 10% and 69% for predicting no change", "least_change_taken_as_resolved": "17%"}}}, "atoms_in_the_cell": {"Hf": 28, "N": 28, "O": 34, "Si": 10}, "density_g_per_cm3": 8.327, "youngs_modulus_gpa": 171.056, "mean_coordination": 5.474, "mean_bond_length_angstrom": 2.051, "formation_energy_ev_per_atom": -2.611, "static_dielectric_constant": 19.057, "refractive_index": 2.279, "tauc_gap_ev": 3.736, "bulk_modulus_gpa": 145.214, "shear_modulus_gpa": 65.605, "electronic_dielectric_constant": 4.938, "hse06_gap_between_levels_at_gamma_ev": 3.374, "failures": [], "structure_from_the_learned_potential": {"cubic_cell_side_angstrom": 10.745, "positions_angstrom": {"Hf": [[5.101, 8.239, 7.171], [0.597, 6.621, 9.313], [6.588, 7.639, 10.094], [8.85, 0.486, 2.623], [4.17, 8.461, 3.904], [0.832, 9.555, 3.041], [2.938, 8.817, 9.362], [2.584, 3.795, 7.515], [1.935, 9.013, 6.257], [4.022, 3.126, 4.528], [4.06, 5.786, 10.237], [4.214, 0.832, 6.899], [3.621, 3.252, 1.439], [0.107, 5.174, 4.684], [6.451, 0.24, 4.862], [10.395, 10.021, 8.465], [9.199, 5.615, 1.508], [3.374, 0.556, 3.124], [5.647, 4.686, 6.998], [8.101, 7.006, 7.434], [1.574, 6.235, 2.073], [7.129, 10.581, 9.028], [7.267, 3.283, 3.632], [7.882, 2.207, 6.961], [5.484, 5.673, 2.43], [0.411, 1.61, 5.576], [6.071, 0.357, 1.153], [0.653, 2.235, 2.512]], "N": [[10.688, 0.648, 3.782], [6.487, 3.379, 8.503], [3.802, 4.622, 5.929], [1.691, 0.311, 1.852], [3.549, 9.723, 7.537], [6.927, 8.598, 8.173], [6.307, 0.668, 7.02], [5.276, 3.709, 3.029], [4.64, 1.226, 4.853], [3.289, 7.464, 5.947], [1.088, 8.374, 8.321], [9.941, 9.547, 1.803], [5.753, 1.071, 9.904], [3.426, 5.316, 1.486], [3.964, 2.389, 8.156], [1.964, 2.358, 0.301], [8.121, 7.557, 1.294], [1.935, 5.633, 4.086], [10.351, 6.088, 2.955], [6.783, 3.598, 5.66], [7.396, 5.945, 9.071], [2.599, 2.602, 3.197], [4.629, 7.633, 9.219], [0.92, 4.196, 9.006], [10.452, 7.01, 0.311], [8.054, 0.92, 0.625], [2.621, 9.897, 4.492], [9.184, 2.662, 2.292]], "O": [[8.902, 3.728, 8.416], [0.179, 3.249, 4.261], [9.126, 9.046, 9.852], [10.052, 2.838, 6.74], [4.45, 1.441, 1.565], [0.483, 4.413, 1.023], [8.033, 3.888, 0.134], [6.286, 6.529, 6.539], [2.263, 8.051, 2.517], [4.387, 6.379, 3.979], [0.851, 4.767, 6.63], [3.166, 10.398, 10.492], [8.814, 0.646, 8.215], [8.479, 8.265, 4.131], [9.268, 8.638, 6.731], [2.348, 6.904, 10.318], [0.34, 8.388, 4.86], [3.908, 5.08, 8.371], [0.767, 0.125, 9.842], [8.251, 1.265, 5.136], [10.13, 2.44, 10.474], [4.726, 9.902, 2.605], [6.43, 9.482, 0.027], [5.76, 6.178, 0.506], [4.713, 3.648, 10.469], [9.894, 5.917, 8.057], [0.593, 10.688, 6.758], [2.288, 2.198, 6.115], [9.325, 6.376, 5.624], [6.807, 1.39, 3.054], [5.54, 9.169, 5.293], [6.086, 7.622, 2.995], [7.516, 5.106, 2.708], [7.278, 9.879, 2.801]], "Si": [[3.222, 6.0, 5.089], [10.387, 4.273, 7.762], [7.555, 8.256, 2.767], [7.664, 4.318, 9.315], [8.77, 2.428, 0.644], [5.207, 2.53, 9.329], [1.911, 0.599, 0.185], [9.489, 8.422, 0.624], [0.717, 3.376, 10.492], [9.577, 7.963, 5.27]]}}, "structure_relaxed_by_dft": {"cubic_cell_side_angstrom": 10.742, "positions_angstrom": {"Hf": [[5.103, 8.256, 7.183], [0.588, 6.629, 9.312], [6.606, 7.631, 10.097], [8.821, 0.512, 2.695], [4.164, 8.446, 3.908], [0.813, 9.548, 3.028], [2.921, 8.828, 9.368], [2.603, 3.795, 7.531], [1.931, 9.015, 6.254], [3.929, 3.135, 4.537], [4.077, 5.806, 10.223], [4.193, 0.824, 6.89], [3.645, 3.26, 1.437], [0.101, 5.145, 4.695], [6.417, 0.235, 4.84], [10.383, 10.02, 8.443], [9.179, 5.611, 1.51], [3.368, 0.553, 3.104], [5.68, 4.703, 6.998], [8.084, 6.992, 7.406], [1.59, 6.222, 2.064], [7.145, 10.576, 9.058], [7.231, 3.3, 3.631], [7.888, 2.193, 6.937], [5.469, 5.689, 2.429], [0.419, 1.61, 5.548], [6.053, 0.339, 1.174], [0.643, 2.237, 2.454]], "N": [[10.695, 0.656, 3.767], [6.497, 3.336, 8.482], [3.826, 4.643, 5.955], [1.676, 0.313, 1.839], [3.531, 9.7, 7.546], [6.947, 8.577, 8.173], [6.291, 0.663, 6.994], [5.241, 3.713, 3.051], [4.626, 1.256, 4.841], [3.296, 7.481, 5.944], [1.07, 8.358, 8.309], [9.903, 9.57, 1.831], [5.75, 1.057, 9.911], [3.455, 5.335, 1.478], [3.959, 2.376, 8.154], [1.994, 2.353, 0.292], [8.113, 7.56, 1.306], [1.945, 5.606, 4.091], [10.359, 6.049, 2.952], [6.872, 3.632, 5.681], [7.358, 5.905, 9.013], [2.567, 2.592, 3.159], [4.632, 7.653, 9.23], [0.914, 4.156, 8.993], [10.449, 7.034, 0.324], [8.03, 0.918, 0.634], [2.616, 9.91, 4.496], [9.135, 2.694, 2.318]], "O": [[8.92, 3.684, 8.422], [0.215, 3.234, 4.23], [9.112, 9.069, 9.861], [10.045, 2.874, 6.685], [4.448, 1.447, 1.556], [0.51, 4.431, 0.999], [8.048, 3.888, 0.119], [6.279, 6.551, 6.504], [2.234, 8.057, 2.506], [4.379, 6.374, 3.985], [0.867, 4.785, 6.634], [3.219, 10.386, 10.525], [8.81, 0.653, 8.205], [8.451, 8.243, 4.149], [9.274, 8.658, 6.738], [2.336, 6.885, 10.3], [0.337, 8.39, 4.853], [3.925, 5.06, 8.383], [0.83, 0.087, 9.811], [8.264, 1.219, 5.092], [10.164, 2.4, 10.573], [4.73, 9.898, 2.613], [6.443, 9.469, 0.028], [5.776, 6.175, 0.499], [4.729, 3.642, 10.463], [9.877, 5.89, 8.068], [0.592, 10.704, 6.759], [2.308, 2.223, 6.105], [9.336, 6.382, 5.637], [6.774, 1.396, 3.046], [5.514, 9.177, 5.294], [6.06, 7.633, 2.983], [7.494, 5.116, 2.697], [7.27, 9.879, 2.827]], "Si": [[3.223, 6.004, 5.108], [10.388, 4.261, 7.753], [7.538, 8.256, 2.776], [7.66, 4.289, 9.289], [8.747, 2.423, 0.669], [5.21, 2.515, 9.318], [1.945, 0.595, 0.184], [9.477, 8.44, 0.642], [0.743, 3.36, 10.484], [9.572, 7.971, 5.275]]}}, "run_times": ["melt and quench on the learned potential PET-MAD-S 1.6 (with VASP's single points, to correct its pressure), 6 runs (100 atoms): 5,000 to 8,466 s each on 4 vCPUs (AMD EPYC).", "r²SCAN+rVV10 relaxation in VASP, 6 runs (100 atoms): 423 to 868 s each on 16 vCPUs (AMD EPYC, Intel Xeon).", "r²SCAN response to a field in VASP, 4 runs (100 atoms): 1,848 to 2,936 s each on 16 vCPUs (AMD EPYC, Intel Xeon).", "r²SCAN+rVV10 force constants in VASP, 4 runs (100 atoms): 443 to 1,547 s each on 16 vCPUs (AMD EPYC, Intel Xeon).", "r²SCAN+rVV10 elastic constants in VASP, 6 runs (100 atoms): 884 to 1,363 s each on 16 vCPUs (AMD EPYC, Intel Xeon).", "HSE06 levels in VASP, 4 runs (100 atoms): 170 to 326 s each on 16 vCPUs (AMD EPYC).", "r²SCAN optical spectrum in VASP, 4 runs (100 atoms): 484 to 953 s each on 16 vCPUs (AMD EPYC).", "r²SCAN response to a field in VASP (again, by damped steps, as the Born charges had missed their sum rule) (100 atoms): 4,369 s on 16 vCPUs (AMD EPYC)."]}